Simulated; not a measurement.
{"formula": "SrCaMg2Cl8", "space_group": "P2/m", "property": "relaxed structure and formation energy", "method": {"name": "r²SCAN+rVV10", "program": "dft"}, "notes": ["The hull is built from a list of measured and predicted phases of these elements, in the same method. Most of those were relaxed by a learned potential and then loosely by DFT, which in a few left the potential's cell as it was.", "A label such as Cl1 counts that element's sites, in the structure's order.", "Our list of phases has no other structure of this formula, so none was compared.", "The gap of a halide in r²SCAN+rVV10 is typically 25 to 35% too narrow, by our tests."], "values": {"formation_energy_eV_per_atom": -2.488, "energy_above_hull_meV_per_atom": 61, "cohesive_energy_eV_per_atom": 4.01, "band_gap_eV": 5.28, "gap_is_direct": false, "least_direct_gap_eV": 5.35, "density_g_per_cm3": 2.52, "volume_Å3_per_atom": 25.21, "magnetic_order": "none", "dimensions_of_bonding": 3, "is_polar": false, "nearest_neighbours_Å": {"Mg–Cl": 2.48, "Ca–Cl": 2.69, "Sr–Cl": 2.83}, "neighbours": {"Sr": "6 Cl (4 at 2.83 and 2 at 2.86 Å) [SrCl₆ octahedron, angles 86 to 94°]", "Ca": "6 Cl (4 at 2.69 and 2 at 2.78 Å) [CaCl₆ octahedron]", "Mg": "6 Cl (2 at 2.48, 2 at 2.56 and 2 at 2.57 Å) [MgCl₆ octahedron, angles 77 to 101°]", "Cl1": "2 Mg at 2.57 Å (103° apart) and 1 Sr at 2.86 Å", "Cl2": "2 Mg at 2.56 Å and 1 Ca at 2.78 Å", "Cl3": "1 Mg at 2.48 Å, 1 Ca at 2.69 Å and 1 Sr at 2.83 Å"}, "shortest_distances_of_other_pairs_Å": {"Mg–Mg": 3.88, "Sr–Ca": 3.95}, "lowest_mixture_of_other_formulas": [{"formula": "MgCl2", "space_group": "R-3m", "share_of_atoms": 0.5, "formation_energy_eV_per_atom": -2.229, "structure_is_from": "the Materials Project"}, {"formula": "CaCl2", "space_group": "Pbca", "share_of_atoms": 0.25, "formation_energy_eV_per_atom": -2.808, "structure_is_by_analogy": true}, {"formula": "SrCl2", "space_group": "Pnma", "share_of_atoms": 0.25, "formation_energy_eV_per_atom": -2.932, "structure_is_by_analogy": true}], "energy_above_that_mixture_meV_per_atom": 61}, "structure": {"cell": {"a": 6.057, "b": 7.896, "c": 6.327, "beta": 90.8}, "sites": [["Sr", "1a", 0, 0, 0], ["Ca", "1b", 0, 0.5, 0], ["Mg", "2l", 0.5, 0.2544, 0.5], ["Cl", "2m", 0.2822, 0, 0.6407], ["Cl", "2n", 0.2756, 0.5, 0.6528], ["Cl", "4o", 0.2609, 0.2617, 0.1783]], "relaxed_in": "r²SCAN+rVV10", "before_relaxation": {"source": "a calculated one from the Alexandria database", "space_group": "P2/m", "cell": {"a": 6.266, "b": 8.039, "c": 6.377, "beta": 90.73}, "sites": [["Sr", "1a", 0, 0, 0], ["Ca", "1b", 0, 0.5, 0], ["Mg", "2l", 0.5, 0.2545, 0.5], ["Cl", "2m", 0.3062, 0, 0.6624], ["Cl", "2n", 0.2992, 0.5, 0.6722], ["Cl", "4o", 0.234, 0.2614, 0.2001]]}}, "notes_on_the_results": {"notes": ["DFT reaches this structure both by itself and after a learned potential has taken the relaxation's first steps. No distortion of lower symmetry was looked for, except any that an order of spins or orbitals brings, so the crystal may be unstable against one.", "Through its 6 Cl, Sr shares edges with 2 Ca, and corners with 8 Mg. Through its 6 Cl, Ca shares edges with 2 Sr, and corners with 8 Mg. Through its 6 Cl, Mg shares edges with 2 Mg, and corners with 4 Sr and 4 Ca.", "The formation energy is relative to fcc Sr (ferromagnetic in r²SCAN+rVV10, unlike the real metal; the moments lower that metal by about 8 meV per Sr atom), fcc Ca, hcp Mg and Cl₂ molecules.", "The CaCl₂ in the mixture lies 10 meV per atom below a measured form, which is in space group Pnnm (COD 1011280).", "The SrCl₂ in the mixture lies 9 meV per atom below a measured form, which is in space group Fm-3m (COD 1541509).", "No moments survive from a start with parallel spins.", "The band gap is indirect, from the zone-boundary point k = (0.5, 0, 0) to Γ. The least direct gap lies at Γ. Here k is in the reciprocal axes of the conventional cell."], "on_the_method": {"known_error": "On compounds with a large volume per atom in our tests, it missed measured formation enthalpies by 0.06 eV per atom and volumes by 1.7% on average. Its competing phases and elements may have used any of our builds. Put on one zero, their energies agreed within 0.13 meV per atom in nine of ten, but about one magnetic run in fifty ended in another state."}}, "run_times": {"relaxation_and_ground_state": ["The learned potential PET-MAD, first guess at the structure, which DFT may not use (12 atoms): 14 s on 4 vCPUs (AMD EPYC).", "r²SCAN+rVV10 single point, 2 runs (12 atoms, 36 k-points, spin-polarised): 12 s each on 4 vCPUs (AMD EPYC).", "r²SCAN+rVV10 single point (12 atoms, 120 k-points): 9 s on 16 vCPUs (Intel Xeon).", "r²SCAN+rVV10 relaxation, 2 runs (12 atoms, 5 steps): 6 s (36 k-points) and 7 s (24 k-points) on 16 vCPUs (Intel Xeon).", "r²SCAN+rVV10 single point with band energies (12 atoms, 36 k-points, bands at 99 k-points): 7 s on 16 vCPUs (AMD EPYC).", "r²SCAN+rVV10 single point with band energies (12 atoms, 36 k-points, bands at 21 k-points): 7 s on 4 vCPUs (AMD EPYC).", "Together these used 11 vCPU-minutes."]}}